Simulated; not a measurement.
{"property": "core-level binding energies and their shifts (XPS)", "surface": "bare Ti(0001)", "species": "SiMe3(NMe2) ((dimethylamino)trimethylsilane), after a reaction on the surface. It is split into C5H14NSi (bonded to the surface's Ti) and H (bonded to the surface's Ti). Within the adsorbate 1 C–H bond opened.", "structure_from": "r²SCAN+rVV10 in our DFT code relaxed it, after a search with a learned potential. That search was for the whole adsorbate and met this product on the way, so other products may lie lower, and the barrier to it wasn't calculated. In that functional it lies at -2.69 eV from the clean slab and the free adsorbate.", "series": ["Core levels of the products of the adsorption of trimethylsilyl compounds, Me3SiX, on bare Ti(0001), changing the group X", "Core levels of the products of the adsorption of SiMe3(NMe2) on the close-packed faces of bare metals, changing the metal"], "slab": "The slab was cut from the bulk crystal, with 4 atomic layers. The lowest 2 are held at the bulk's places. Here its cell has 64 Ti, Si, 5 C, 15 H and N in all, on 1.19 nm², which makes 0.84 of the added species per nm². This slab's lowest state is magnetic in r²SCAN+rVV10, and more weakly so in RPBE, which wasn't checked against a measurement.", "definition": "A binding energy is the energy that takes one electron out of that atom's core shell, with the other electrons relaxed and the nuclei held, as in the main line of an X-ray photoelectron spectrum (XPS). It counts from the Fermi level. For a shift from a gas, the clean face's work function is added. A shift is this line less the other, so that a positive one is a higher binding energy. Its initial-state part is the change in the depth of the shell's Kohn–Sham level without a hole, and its final-state part is the rest, which is negative where the hole is better screened. Satellites, multiplets and vibrations are left out.", "method": "Plane-wave PAW DFT in VASP 6.6.1, in r²SCAN, RPBE and PBEsol, all on that one structure, with a cutoff of 450 eV, real-space projectors, Gaussian smearing of 0.15 eV, a Γ-centred 3×3 mesh, and the Coulomb kernel cut off across the vacuum. The PAW files are Ti_sv, Si_GW, C, H and N_GW. Each energy is the difference of two self-consistent total energies, with and without the hole (ΔSCF). The hole is spherical and has no spin, and the rest of the core is frozen. The runs have no spin. The electron goes to the Fermi level. Our own classical correction, for a charge and its mirror image with the calculated dipole, takes out the repulsion of the hole's periodic images. Charges are Bader's, from critic2, and count the hole's own. They're only a rough guide to a shift, since a hole makes its atom's basin swell, and the border between two atoms of one element moves easily. So a species' gain of Bader electrons overstates what the hole draws from the slab, most of all where its atom is bonded to the surface. A bond here is a distance within about 0.4 Å of the sum of two covalent radii. For H that is 0.3 Å, so a line's fragment may be named without an H that bridges to the surface.", "scale": "The calculation gives only differences, so each functional is made to match one measured line of each element, which no shift depends on: Si 2p3/2 at 107.1 eV in SiH4 gas (our estimate from the 107.3 eV that Ozaki et al., 2016 give for Si 2p, which we take for the doublet's centre); N 1s at 405.52 eV in NH3 gas (as given by Jana and Herbert, 2023); C 1s at 290.84 eV in CH4 gas (as given by Wang and Chong, 2025); Ti 2p3/2 at 453.8 eV from the Fermi level in titanium (as given by the X-Ray Data Booklet).", "known_errors": "Our lab check was on faces of metals, clean and with atoms or small molecules. r²SCAN missed 19 measured shifts of the substrate's own top atoms by 0.07 eV on average, or 20% of their mean size (RPBE by 0.06 eV and PBEsol by 0.06 eV), and by 0.1 at most, and had the right sign in 15 of the 15 of 0.2 eV or more. It missed 34 binding energies by 0.20 eV on average, or 0.05% (RPBE by 0.26 eV and PBEsol by 0.27 eV), and by 0.7 at most. In a change of those from one species or surface to another it missed by 0.29 eV, or 23% of the changes' mean size. That met our own marks. It had no case like this one, with such a species on this sort of substrate, so these values' errors may be larger. On the molecules by which we chose the PAW files, r²SCAN's shifts differed on average from those of all-electron PySCF, whose whole core relaxes, by 0.18 eV for Si (7%; 6 molecules; 0.11 eV in the final-state part alone), 0.04 eV for N (1%; 8 molecules; 0.02 eV in the final-state part alone), 0.05 eV for C (1%; 10 molecules; 0.03 eV in the final-state part alone) and 0.09 eV for Ti (3%; 3 molecules; 0.10 eV in the final-state part alone). In tests on Al, Cu or Ru, a line moved by 0.02 eV on average and 0.07 at most with the holes twice as far apart, at the same coverage (6 holes, in PBEsol); by 0.01 eV on average and 0.02 at most with a finer k-mesh (6 holes, in PBEsol); by 0.04 eV on average and 0.14 at most with a cutoff of 600 eV and exact projectors (6 holes, in r²SCAN). At the top of a tall species the holes' distance moved one by 0.11 eV. No thicker slab of a metal was tested. No shift of a surface species from a free molecule was checked against measurements, and such a one also has the error of the face's vacuum level. The lines are for this coverage, and include the field of the species in the other cells. In three PBEsol tests outside metals, a quarter of the coverage moved a line by 0.14 to 0.37 eV, or 14 to 27% of the species' change to the vacuum level. A line also depends on its structure: bonds 0.02 Å shorter moved one molecule's Hf 4f by 0.22 eV.", "substrate": {"about": "Its own lines are of a hole in a supercell of 96 atoms of the bulk crystal, at the slab's calculated lattice. The scales' crystals have lattices of their own, so even a pure metal's line can differ a little from the one that sets its scale.", "binding_energy_eV": {"Ti 2p3/2": {"r²SCAN": 453.73, "RPBE": 453.73, "PBEsol": 453.73}}, "clean_face's_work_function_eV": {"r²SCAN": 4.56, "RPBE": 4.31, "PBEsol": 4.49}, "work_function_with_the_species_in_r²SCAN_eV": 3.4}, "lines": [{"line": "Si 2p3/2", "atom": "Si1", "which_is": "Si in C5H14NSi, bonded to N and 3 C", "atoms_like_it_with_itself": 1, "bond_lengths_ang": {"N": [1.81], "C": [1.86, 1.86, 1.87]}, "height_over_the_clean_face's_outermost_heavy_atom_ang": 3.7, "binding_energy_eV": {"r²SCAN": 101.37, "RPBE": 101.35, "PBEsol": 101.3}, "shifts": [{"from": "free SiMe3(NMe2)'s Si bonded to N and 3 C", "eV": {"r²SCAN": 0.07, "RPBE": -0.13, "PBEsol": -0.06}, "initial-state_part_in_r²SCAN_eV": 1.91, "final-state_part_in_r²SCAN_eV": -1.84}], "in_r²SCAN": {"bader_charge_without_and_with_the_hole_e": [2.84, 2.07], "species'_gain_of_bader_electrons_with_the_hole": 0.44, "correction_for_the_hole's_images_already_included_eV": -0.07}}, {"line": "N 1s", "atom": "N2", "which_is": "N in C5H14NSi, bonded to 2 C and Si, and to Ti of the surface", "atoms_like_it_with_itself": 1, "bond_lengths_ang": {"C": [1.48, 1.5], "Si": [1.81], "surface Ti": [2.17]}, "height_over_the_clean_face's_outermost_heavy_atom_ang": 2.5, "binding_energy_eV": {"r²SCAN": 399.43, "RPBE": 399.43, "PBEsol": 399.55}, "shifts": [{"from": "free SiMe3(NMe2)'s N bonded to 2 C and Si", "eV": {"r²SCAN": 0.26, "RPBE": 0.04, "PBEsol": 0.16}, "initial-state_part_in_r²SCAN_eV": 2.94, "final-state_part_in_r²SCAN_eV": -2.68}], "in_r²SCAN": {"bader_charge_without_and_with_the_hole_e": [-1.48, -1.34], "species'_gain_of_bader_electrons_with_the_hole": 0.52, "correction_for_the_hole's_images_already_included_eV": -0.02}}, {"line": "C 1s", "atom": "C3", "which_is": "C in C5H14NSi, bonded to 2 H and N, and to 3 Ti of the surface", "atoms_like_it_with_itself": 1, "bond_lengths_ang": {"H": [1.11, 1.11], "N": [1.5], "surface Ti": [2.33, 2.43, 2.44]}, "height_over_the_clean_face's_outermost_heavy_atom_ang": 1.9, "binding_energy_eV": {"r²SCAN": 285.08, "RPBE": 285.08, "PBEsol": 285.16}, "shifts": [{"from": "free SiMe3(NMe2)'s C bonded to 3 H and N", "eV": {"r²SCAN": -1.52, "RPBE": -1.7, "PBEsol": -1.49}, "initial-state_part_in_r²SCAN_eV": 1.9, "final-state_part_in_r²SCAN_eV": -3.42}], "in_r²SCAN": {"bader_charge_without_and_with_the_hole_e": [-0.31, -0.97], "species'_gain_of_bader_electrons_with_the_hole": 0.57, "correction_for_the_hole's_images_already_included_eV": 0.0}}, {"line": "C 1s", "atom": "C4", "which_is": "C in C5H14NSi, bonded to 3 H and N", "atoms_like_it_with_itself": 1, "bond_lengths_ang": {"H": [1.09, 1.09, 1.1], "N": [1.48]}, "height_over_the_clean_face's_outermost_heavy_atom_ang": 3.1, "binding_energy_eV": {"r²SCAN": 285.89, "RPBE": 285.85, "PBEsol": 285.81}, "shifts": [{"from": "free SiMe3(NMe2)'s C bonded to 3 H and N", "eV": {"r²SCAN": -0.71, "RPBE": -0.93, "PBEsol": -0.84}, "initial-state_part_in_r²SCAN_eV": 1.81, "final-state_part_in_r²SCAN_eV": -2.52}], "in_r²SCAN": {"bader_charge_without_and_with_the_hole_e": [0.34, -0.81], "species'_gain_of_bader_electrons_with_the_hole": 0.48, "correction_for_the_hole's_images_already_included_eV": -0.03}}, {"line": "C 1s", "atom": "C5", "which_is": "C in C5H14NSi, bonded to 3 H and Si", "atoms_like_it_with_itself": 3, "bond_lengths_ang": {"H": [1.09, 1.09, 1.09], "Si": [1.87]}, "height_over_the_clean_face's_outermost_heavy_atom_ang": 5.3, "doubt": "With a hole in every cell the work function is under 2 eV, so the species probably draws too many electrons. In one such test, putting the holes twice as far apart cut those by 30%, and the line by 0.11 eV. The hole draws much of an electron from the slab, although it lies over 4 Å above the surface. That state may be weak in a spectrum, whose main line would then lie higher.", "binding_energy_eV": {"r²SCAN": 285.29, "RPBE": 285.24, "PBEsol": 285.24}, "shifts": [{"from": "free SiMe3(NMe2)'s C bonded to 3 H and Si", "eV": {"r²SCAN": 0.18, "RPBE": -0.11, "PBEsol": -0.01}, "initial-state_part_in_r²SCAN_eV": 1.54, "final-state_part_in_r²SCAN_eV": -1.36}], "in_r²SCAN": {"bader_charge_without_and_with_the_hole_e": [-0.71, -1.39], "species'_gain_of_bader_electrons_with_the_hole": 0.55, "range_of_the_like_atoms'_initial-state_shifts_from_this_one_eV": [-0.13, 0.03], "correction_for_the_hole's_images_already_included_eV": -0.13}}, {"line": "Ti 2p3/2", "atom": "Ti6", "which_is": "surface Ti bonded to 9 Ti, and to N and C of the species", "atoms_like_it_with_itself": 1, "bond_lengths_ang": {"Ti": "2.86 to 3.01", "species N": [2.17], "species C": [2.33]}, "height_over_the_clean_face's_outermost_heavy_atom_ang": 0.3, "binding_energy_eV": {"r²SCAN": 453.85, "RPBE": 453.86, "PBEsol": 453.86}, "shifts": [{"from": "the substrate's own line", "eV": {"r²SCAN": 0.13, "RPBE": 0.13, "PBEsol": 0.13}, "initial-state_part_in_r²SCAN_eV": 0.27, "final-state_part_in_r²SCAN_eV": -0.14}], "in_r²SCAN": {"bader_charge_without_and_with_the_hole_e": [0.6, 0.04], "correction_for_the_hole's_images_already_included_eV": 0.0}}, {"line": "Ti 2p3/2", "atom": "Ti7", "which_is": "surface Ti bonded to H and 9 Ti", "atoms_like_it_with_itself": 2, "bond_lengths_ang": {"H": [1.98], "Ti": "2.72 to 2.99"}, "height_over_the_clean_face's_outermost_heavy_atom_ang": -0.1, "binding_energy_eV": {"r²SCAN": 453.65, "RPBE": 453.67, "PBEsol": 453.67}, "shifts": [{"from": "the substrate's own line", "eV": {"r²SCAN": -0.08, "RPBE": -0.06, "PBEsol": -0.06}, "initial-state_part_in_r²SCAN_eV": 0.06, "final-state_part_in_r²SCAN_eV": -0.14}], "in_r²SCAN": {"bader_charge_without_and_with_the_hole_e": [0.0, -0.58], "range_of_the_like_atoms'_initial-state_shifts_from_this_one_eV": [0.0, 0.11], "correction_for_the_hole's_images_already_included_eV": 0.0}}, {"line": "Ti 2p3/2", "atom": "Ti8", "which_is": "surface Ti bonded to H and 9 Ti, and to C of the species", "atoms_like_it_with_itself": 1, "bond_lengths_ang": {"H": [1.96], "Ti": "2.78 to 2.98", "species C": [2.44]}, "height_over_the_clean_face's_outermost_heavy_atom_ang": 0.1, "binding_energy_eV": {"r²SCAN": 453.77, "RPBE": 453.79, "PBEsol": 453.78}, "shifts": [{"from": "the substrate's own line", "eV": {"r²SCAN": 0.04, "RPBE": 0.05, "PBEsol": 0.05}, "initial-state_part_in_r²SCAN_eV": 0.18, "final-state_part_in_r²SCAN_eV": -0.14}], "in_r²SCAN": {"bader_charge_without_and_with_the_hole_e": [0.48, -0.29], "correction_for_the_hole's_images_already_included_eV": 0.0}}, {"line": "Ti 2p3/2", "atom": "Ti9", "which_is": "surface Ti bonded to 9 Ti, and to C of the species", "atoms_like_it_with_itself": 1, "bond_lengths_ang": {"Ti": "2.77 to 2.97", "species C": [2.43]}, "height_over_the_clean_face's_outermost_heavy_atom_ang": 0.0, "binding_energy_eV": {"r²SCAN": 453.67, "RPBE": 453.69, "PBEsol": 453.69}, "shifts": [{"from": "the substrate's own line", "eV": {"r²SCAN": -0.06, "RPBE": -0.05, "PBEsol": -0.04}, "initial-state_part_in_r²SCAN_eV": 0.09, "final-state_part_in_r²SCAN_eV": -0.15}], "in_r²SCAN": {"bader_charge_without_and_with_the_hole_e": [0.12, -0.56], "correction_for_the_hole's_images_already_included_eV": 0.0}}], "agreement_of_the_functionals": {"shifts_whose_sign_they_agree_on": 3, "shifts_whose_sign_they_disagree_on": 1, "other_shifts_within_0.1_eV_of_zero_in_one_or_more": 5, "their_mean_span": "0.13 eV, or 39% of the shifts' mean size"}, "clean_face's_top_atoms'_binding_energies_in_r²SCAN_eV": ["Ti bonded to 9 Ti, 0.0 Å deep: 453.67", "Ti bonded to 12 Ti, 2.2 Å deep: 453.67"], "structure": {"about": "In Å, with z along the outward normal. The atoms with lines are numbered, and the rest of the species and the slab's nearest atoms follow.", "cell_ang": [[11.71, 0.0, 0.0], [-5.855, 10.141, 0.0], [0.0, 0.0, 23.0]], "atoms": ["Si1 0.00 0.00 0.00", "N2 -1.01 0.91 -1.19", "C3 -2.19 0.21 -1.79", "C4 -1.39 2.20 -0.56", "C5 -0.94 -0.01 1.62", "Ti6 -0.66 1.08 -3.33", "Ti7 -2.15 3.64 -3.75", "Ti8 -3.54 1.13 -3.60", "Ti9 -2.12 -1.37 -3.64", "C 1.63 0.88 0.19", "H 1.53 1.93 0.47", "H 2.20 0.39 0.98", "H 2.22 0.83 -0.73", "H -0.46 -0.70 2.31", "H -1.97 -0.36 1.48", "H -0.99 0.96 2.10", "C 0.30 -1.77 -0.47", "H -0.59 -2.33 -0.77", "H 0.72 -2.27 0.41", "H 1.06 -1.90 -1.26", "H -2.23 -0.84 -1.43", "H -3.12 0.66 -1.39", "H -0.50 2.74 -0.25", "H -2.06 2.04 0.29", "H -1.93 2.83 -1.28", "H -3.57 2.83 -2.63", "Ti 0.80 -1.43 -3.74", "Ti -2.07 1.90 -5.83", "Ti -3.62 4.49 -5.90", "Ti -0.67 -0.52 -5.84", "Ti -0.67 4.53 -5.92", "Ti -3.61 -0.58 -5.87", "Ti -5.00 1.96 -5.87", "Ti -2.11 -3.07 -5.87", "Ti -5.04 3.63 -3.64", "Ti -3.59 6.18 -3.71", "Ti 0.77 3.63 -3.74", "Ti 2.24 1.10 -3.72", "Ti -0.65 6.17 -3.66", "Ti -6.49 1.11 -3.71", "Ti -3.58 -3.93 -3.68", "Ti -5.07 -1.43 -3.71", "Ti -0.67 -3.97 -3.71", "Ti 0.74 1.92 -5.85"]}, "run_times": ["the ground state of a slab in VASP, in PBEsol and then RPBE and then r²SCAN (86 atoms): 4,457 s on 16 vCPUs (Intel Xeon).", "a core hole of a slab in VASP, in PBEsol and then RPBE and then r²SCAN, 9 runs (86 atoms): 3,366 to 7,311 s each on 16 vCPUs (AMD EPYC, Intel Xeon)."]}